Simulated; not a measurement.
{"formula": "BaCu2Se2", "space_group": "Fddd", "property": "elastic stiffness", "method": {"name": "r²SCAN, from the stresses under strains of about 1% with the atoms relaxed, at 0 K", "program": "dft", "known_error": "In our tests of r²SCAN on semiconductors and insulators without moments, the bulk modulus was typically 6% from the measured one (167 crystals), and the shear modulus 4%, mostly too high (57)."}, "notes": ["The constants are the independent ones, in Voigt's notation, with x along a and y in the plane of a and b.", "The first three moduli are a polycrystal's, as Hill's means of Reuss's and Voigt's bounds, and they give the sound speeds and the Debye temperature. The hydrostatic bulk modulus is a single crystal's, in the limit of zero pressure. The minimum conductivity is Cahill's estimate of what vibrations alone would carry in the same solid fully disordered, at high temperature, and isn't the crystal's.", "An elastically stable crystal can still have unstable vibrations.", "The remaining notes are on the crystal's structure and ground state.", "r²SCAN puts Cu's and Ag's filled d levels too high, so such a compound's gap is typically 0.6 to 1.1 eV too narrow, and can close."], "caution": "Some of these results are doubtful; see the notes after them.", "structure": {"origin_choice": 2, "cell": {"a": 7.817, "b": 10.705, "c": 10.86}, "sites": [["Ba", "8a", 0.125, 0.125, 0.125], ["Cu", "16f", 0.125, 0.5078, 0.125], ["Se", "16g", 0.125, 0.125, 0.4251]], "relaxed_in": "r²SCAN", "starting_structure": "a calculated one from the Alexandria database"}, "values": {"bulk_modulus_GPa": 60.6, "shear_modulus_GPa": 18.9, "young_modulus_GPa": 51.4, "poisson_ratio": 0.36, "elastically_stable": true, "elastic_constants_GPa": {"C11": 71.1, "C12": 64.5, "C13": 33.2, "C22": 86.9, "C23": 41.0, "C33": 121, "C44": 19.5, "C55": 10.7, "C66": 38.2}, "density_g_per_cm3": 6.17, "hydrostatic_bulk_modulus_GPa": 59.4, "bulk_modulus_bounds_GPa": [59.4, 61.8], "shear_modulus_bounds_GPa": [14.8, 23.0], "universal_anisotropy_index": 2.8, "bulk_over_shear_modulus": 3.21, "young_moduli_along_x_y_z_GPa": [23.2, 27.3, 101], "linear_compressibilities_along_x_y_z_per_TPa": [10.5, 1.39, 4.91], "longitudinal_sound_speed_km_per_s": 3.73, "transverse_sound_speed_km_per_s": 1.75, "mean_sound_speed_km_per_s": 1.97, "debye_temperature_K": 207, "minimum_lattice_thermal_conductivity_W_per_m_K": 0.5}, "ground_state": {"method": "r²SCAN", "program": "dft", "energy_above_hull_meV_per_atom": 62, "magnetic_order": "none"}, "notes_on_the_results": {"notes": ["The crystal is so anisotropic that its polycrystal's shear modulus, and what follows from that, is only a rough guide.", "The remaining notes are on the crystal's structure and ground state.", "Another structure of this formula, a measured one (COD 1521194) in space group Pnma, lies 61 meV per atom below the crystal."]}, "run_times": {"this_property": ["r²SCAN relaxation in a fixed cell for the elastic constants, 7 runs (10 atoms, 105 k-points): from 4 s (1 step) to 16 s (5 steps) on 16 vCPUs, summing to 69 s."]}}